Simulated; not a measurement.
{"formula": "AgCu2PSe4", "space_group": "I-42m", "property": "point defect", "of": {"defect": "Ni on Cu's site"}, "method": {"name": "r²SCAN supercell at one k-point, searched from several starting structures in PBEsol, corrected for its size, and set against HSE06's band edges", "program": "VASP 6.6.1, with our DFT code for the band edges and the permittivity, and pydefect 0.10.1 for the correction", "known_error": "Twenty-nine levels of Ti to Cu, nearly all in tetrahedral semiconductors, were 0.2 eV from measured ones on average, but both in gaps of over 3.5 eV were 0.8 too high; formation energies were 0.5 eV off for Schottky and Frenkel pairs, nearly all in halides, and a like calculation of neutral oxygen vacancies was 0.8 eV off."}, "notes": ["Charges from +3 to −1 were calculated, in a supercell of 48 atoms whose images lie 10.5 Å apart. There, at one mean-value k-point, away from Γ, VASP relaxed 22 defect structures with PBEsol, and then, with r²SCAN, the best at each charge that the defect held. A relaxation stops, often at its first step in the second functional, once it is predicted to gain under 4 meV more in the first or 8 meV in the second, and that gain is counted. One that runs out of steps may have up to 50 meV left. The size correction (after Kumagai and Oba) uses a static permittivity of 12.1 to 12.3 by axis, from our DFT code's perturbation theory with r²SCAN. That functional gives this crystal a direct gap of only 0.53 eV, so the permittivity is a rough one, from a coarse k-mesh that avoids the points of high symmetry.", "Where Ni has a partly filled d or f shell, its levels are less sure, since r²SCAN misplaces such a shell.", "The remaining notes are on the crystal's structure and ground state.", "r²SCAN puts Cu's and Ag's filled d levels too high, so such a compound's gap is typically 0.6 to 1.1 eV too narrow, and can close."], "caution": "Some of these results are doubtful; see the notes after them.", "values": {"host_band_gap_eV": 1.25, "stable_charges": [1, 0, -1], "transition_levels": [{"charges": "+1/0", "above_valence_band_eV": 0.51, "below_conduction_band_eV": 0.74}, {"charges": "0/-1", "above_valence_band_eV": 1.15, "below_conduction_band_eV": 0.1}], "formation_energy_with_fermi_level_at_valence_band_top_eV": {"+1": 0.41, "0": 0.91, "-1": 2.06}, "formation_energy_with_fermi_level_in_mid_gap_eV": 0.91, "growth_for_these_energies": {"favours_the_defect": "most", "chemical_potentials_from_elements_at_0_K_eV": {"Ni": -0.8, "Cu": -0.29}, "in_equilibrium_with": ["solid Ag₂PSe₃ from the Materials Project", "solid Cu₃PSe₄ from the Materials Project", "solid Ag₇PSe₆ from the Materials Project", "solid CuNi₂Se₄ from Alexandria"]}, "unpaired_electrons": {"+1": 2, "0": 1, "-1": 0}, "capture_of_a_carrier": {"charge_before": 1, "captures": "electron", "zero_phonon_line_eV": 0.74, "relaxation_energy_eV": 0.12, "mean_phonon_energy_meV": 29, "huang_rhys_factor": 4.2, "classical_barrier_to_nonradiative_capture_eV": 0.79, "emission_peak_if_radiative_eV": 0.62, "emission_width_at_300_K_eV": 0.2}}, "structure": {"cell": {"a": 5.788, "c": 10.389}, "sites": [["Ag", "2a", 0, 0, 0], ["Cu", "4d", 0, 0.5, 0.25], ["P", "2b", 0, 0, 0.5], ["Se", "8i", 0.2214, 0.2214, 0.3693]], "relaxed_in": "r²SCAN", "starting_structure": "a calculated one from the Alexandria database"}, "ground_state": {"method": "r²SCAN", "program": "our DFT code", "energy_above_hull_meV_per_atom": 0, "magnetic_order": "none"}, "notes_on_the_results": {"notes": ["Aligned by the mean electrostatic potential, HSE06's valence-band top lies 0.52 eV below r²SCAN's, and its conduction-band bottom 0.21 eV above r²SCAN's, whose gap is 0.53 eV with the supercell's settings. Unless it is said below, a deep level stays put while those edges move, so its depth changes by that edge's shift.", "At a charge of +1, with two unpaired electrons and 67% of the atoms' spin on one Ni, it has 4 Se at 2.37 to 2.41 Å, where Cu had 4 Se at 2.40 Å. At a charge of 0, with one unpaired electron and 82% of the atoms' spin on one Ni, it has 4 Se at 2.34 to 2.38 Å, where Cu had 4 Se at 2.40 Å. At a charge of −1, it has 4 Se at 2.30 Å, where Cu had 4 Se at 2.40 Å.", "At a charge of +1 the defect can capture an electron from the conduction-band bottom, which frees 0.74 eV. The atoms then move, by 1.9 amu^½ Å in mass-weighted distance, and give 0.12 eV to phonons, so the emission peaks at 0.62 eV. Of that relaxation, 0.02 eV is the correction for the cell's size, mostly for the ions' polarisation beyond it. The motion and its forces are only those within the cell. By the forces that set off that motion, the phonons' mean energy is 29 meV, and so the Huang–Rhys factor is 4.2. That makes the band 0.14 eV wide at half its height in the cold, and 0.20 eV at 300 K. The two states' parabolas cross 0.79 eV up, which is the classical barrier to capture without light. Any error in HSE06's gap passes into these energies. Stiff modes rule the phonons' mean energy, so the Huang–Rhys factor is a lower bound. This isn't the light of a transition within Ni's own d or f shells, which wasn't calculated. In our tests in GaN, this method's emission peaks were 0.15 to 0.9 eV too low.", "These numbers aren't settled, and are only for information. With the Fermi level at the valence-band top, the formation energy came out at 2.98 eV at a charge of +3.", "The level (+1/0) lies inside r²SCAN's own valence band, and would leave the gap if it moved with that edge to HSE06's. The level (0/−1) lies inside r²SCAN's own conduction band, and would leave the gap if it moved with that edge to HSE06's. The level (0/−1) lies so near the conduction-band bottom that the charge −1 may not be stable. Only the nearest neighbours are listed, so longer bonds may be left out."]}, "run_times": {"this_property": ["Our DFT code, r²SCAN single point (8 atoms, 75 k-points): 7 s on 4 vCPUs (AMD EPYC).", "Our DFT code, HSE06 single point with band energies (8 atoms, 5×5×5 k-mesh, bands at 4 k-points): 80 s on 16 vCPUs (AMD EPYC).", "Our DFT code, r²SCAN single point with band energies (8 atoms, 5×5×5 k-mesh, bands at 4 k-points): 10 s on 4 vCPUs (AMD EPYC).", "Our DFT code, r²SCAN DFPT permittivity and Born charges with their ground state (8 atoms, 75 k-points): 11 min on 4 vCPUs (AMD EPYC).", "Our DFT code, r²SCAN DFPT Γ-point phonons with their ground state (8 atoms, 75 k-points): 11 min on 16 vCPUs (AMD EPYC).", "pydefect, finite-size charge corrections, 24 runs: 2 to 3 s each on 4 vCPUs (AMD EPYC), summing to 58 s.", "Its runs, timed or not, include those on the perfect crystal, and any on an element, but not those behind its hull of competing phases."]}}